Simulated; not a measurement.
{"series": "Pd through monolayer h-BN with a single B vacancy, under biaxial tension", "what_changes": "the strain", "about": "These values are gathered from the members' own records, and the series may have further members that aren't given here. A pair of members is compared in the methods that have both. The methods disagree on it if two put it in opposite orders, each by more than any stated margin, and it's otherwise too close to tell if one is within that margin. Signs are counted likewise. A percentage is null where the mean size is within the margin. Agreement between methods doesn't show that they're right.", "quantities": [{"quantity": "the barrier for one neutral atom to pass through, from where it lands on the upper face (0 where it falls into the opening; a low one can hide a deep trap, as it leaves out the energy to get away), in eV", "methods_and_checks": ["Plane-wave PAW DFT in our DFT code, on a neutral, free-standing sheet. r²SCAN+rVV10 (in TaS₂ and NbS₂, rev-vdW-DF2) relaxed the minima and paths, which the learned potential PET-MAD-S 1.6 proposed, and the other functionals are single points at its structures. The barriers are unchecked, as we found no measured one for a metal's passage through a known opening. Against related measurements, mostly on supported sheets or bulk crystals, r²SCAN+rVV10 missed two of our marks. Taking a top under the free atom's energy plus 0.3 eV as passable, it gave 4 of 5 reported outcomes (3 of them inferred with DFT's help), but not the only one that was blocked, Au at bilayer silica. For K on graphene it gave a binding 46% (0.46 eV) stronger, and a height just over 7% lower, than those on graphite, against marks of 25% and 7%. It met our marks on 6 bond lengths in graphene's holes (1.2% off on average; 4 are EXAFS fits of N-doped carbon powders) and on adatoms' sites and magnetism (5 of 6 right, but not Co's site). The search can miss a lower path or minimum. A second one, with other random starts and twice the effort, moved 5 of 58 random cases' barriers by over 0.1 eV: one down by 0.4 eV (53%), and four up by 8 to 14%. Another learned potential led DFT to a barrier over 0.1 eV lower in 2 of 27 (by 4 to 5%), and to such a deeper minimum in 1 of 28 (by 7% of its binding). Cells about twice as large moved 10 barriers by 0.05 eV on average (1.5% of their mean, but 45% of the smallest), and their binding energies by up to 7%, though the cases that depend most on the k-mesh weren't among them. In 4 cases VASP, on the same structures, differed by up to 0.02 eV in the barrier (at most 8%) and up to 0.13 eV in the binding energy (29% of that one)."], "members": [{"member": "0%", "note": "In r²SCAN+rVV10 the opening holds the atom 4.6 eV more tightly than the perfect sheet does, so getting away costs more than passing.", "r²SCAN+rVV10": 1.57, "HSE06+rVV10": 1.65, "rev-vdW-DF2": 1.55, "RPBE": 1.65}, {"member": "2%", "note": "In r²SCAN+rVV10 the opening holds the atom 4.5 eV more tightly than the perfect sheet does, so getting away costs more than passing.", "r²SCAN+rVV10": 1.32, "HSE06+rVV10": 1.37, "rev-vdW-DF2": 1.33, "RPBE": 1.44}, {"member": "4%", "note": "In r²SCAN+rVV10 the opening holds the atom 4.5 eV more tightly than the perfect sheet does, so getting away costs more than passing.", "r²SCAN+rVV10": 0.98, "HSE06+rVV10": 0.98, "rev-vdW-DF2": 1.01, "RPBE": 1.15}, {"member": "6%", "note": "In r²SCAN+rVV10 the opening holds the atom 4.5 eV more tightly than the perfect sheet does, so getting away costs more than passing.", "r²SCAN+rVV10": 0.57, "HSE06+rVV10": 0.56, "rev-vdW-DF2": 0.6, "RPBE": 0.73}], "agreement": {"margin": 0.1, "all methods": {"on_each_member's_sign": {"agree": 4, "disagree": 0}, "on_each_pair's_order": {"agree": 6, "disagree": 0}}, "HSE06+rVV10 against r²SCAN+rVV10": {"on_each_member's_sign": {"agree": 4, "disagree": 0}, "on_each_pair's_order": {"agree": 6, "disagree": 0}, "mean_difference": 0.03, "mean_absolute_difference_as_percent_of_the_mean_size": 3.2, "mean_absolute_difference_in_changes_between_members_as_percent_of_their_mean_size": 9.6}, "rev-vdW-DF2 against r²SCAN+rVV10": {"on_each_member's_sign": {"agree": 4, "disagree": 0}, "on_each_pair's_order": {"agree": 6, "disagree": 0}, "mean_difference": 0.0125, "mean_absolute_difference_as_percent_of_the_mean_size": 2.0, "mean_absolute_difference_in_changes_between_members_as_percent_of_their_mean_size": 5.1}, "RPBE against r²SCAN+rVV10": {"on_each_member's_sign": {"agree": 4, "disagree": 0}, "on_each_pair's_order": {"agree": 6, "disagree": 0}, "mean_difference": 0.132, "mean_absolute_difference_as_percent_of_the_mean_size": 11.9, "mean_absolute_difference_in_changes_between_members_as_percent_of_their_mean_size": 9.3}}}, {"quantity": "the atom's binding energy in the deepest minimum that was found at the opening with the sheet's atoms in their places, from the free atom (positive where it binds), in eV", "methods_and_checks": ["Plane-wave PAW DFT in our DFT code, on a neutral, free-standing sheet. r²SCAN+rVV10 (in TaS₂ and NbS₂, rev-vdW-DF2) relaxed the minima and paths, which the learned potential PET-MAD-S 1.6 proposed, and the other functionals are single points at its structures. The barriers are unchecked, as we found no measured one for a metal's passage through a known opening. Against related measurements, mostly on supported sheets or bulk crystals, r²SCAN+rVV10 missed two of our marks. Taking a top under the free atom's energy plus 0.3 eV as passable, it gave 4 of 5 reported outcomes (3 of them inferred with DFT's help), but not the only one that was blocked, Au at bilayer silica. For K on graphene it gave a binding 46% (0.46 eV) stronger, and a height just over 7% lower, than those on graphite, against marks of 25% and 7%. It met our marks on 6 bond lengths in graphene's holes (1.2% off on average; 4 are EXAFS fits of N-doped carbon powders) and on adatoms' sites and magnetism (5 of 6 right, but not Co's site). The search can miss a lower path or minimum. A second one, with other random starts and twice the effort, moved 5 of 58 random cases' barriers by over 0.1 eV: one down by 0.4 eV (53%), and four up by 8 to 14%. Another learned potential led DFT to a barrier over 0.1 eV lower in 2 of 27 (by 4 to 5%), and to such a deeper minimum in 1 of 28 (by 7% of its binding). Cells about twice as large moved 10 barriers by 0.05 eV on average (1.5% of their mean, but 45% of the smallest), and their binding energies by up to 7%, though the cases that depend most on the k-mesh weren't among them. In 4 cases VASP, on the same structures, differed by up to 0.02 eV in the barrier (at most 8%) and up to 0.13 eV in the binding energy (29% of that one)."], "members": [{"member": "0%", "r²SCAN+rVV10": 5.91, "HSE06+rVV10": 5.51, "rev-vdW-DF2": 5.83, "RPBE": 4.97}, {"member": "2%", "r²SCAN+rVV10": 5.92, "HSE06+rVV10": 5.52, "rev-vdW-DF2": 5.87, "RPBE": 4.85}, {"member": "4%", "r²SCAN+rVV10": 6.06, "HSE06+rVV10": 5.62, "rev-vdW-DF2": 6.04, "RPBE": 4.98}, {"member": "6%", "r²SCAN+rVV10": 6.16, "HSE06+rVV10": 5.67, "rev-vdW-DF2": 6.17, "RPBE": 5.09}], "agreement": {"margin": 0.1, "all methods": {"on_each_member's_sign": {"agree": 4, "disagree": 0}, "on_each_pair's_order": {"agree": 2, "disagree": 0, "too_close_to_tell": 4}}, "HSE06+rVV10 against r²SCAN+rVV10": {"on_each_member's_sign": {"agree": 4, "disagree": 0}, "on_each_pair's_order": {"agree": 3, "disagree": 0, "too_close_to_tell": 3}, "mean_difference": -0.433, "mean_absolute_difference_as_percent_of_the_mean_size": 7.2, "mean_absolute_difference_in_changes_between_members_as_percent_of_their_mean_size": 34.8}, "rev-vdW-DF2 against r²SCAN+rVV10": {"on_each_member's_sign": {"agree": 4, "disagree": 0}, "on_each_pair's_order": {"agree": 4, "disagree": 0, "too_close_to_tell": 2}, "mean_difference": -0.035, "mean_absolute_difference_as_percent_of_the_mean_size": 0.7, "mean_absolute_difference_in_changes_between_members_as_percent_of_their_mean_size": 33.7}, "RPBE against r²SCAN+rVV10": {"on_each_member's_sign": {"agree": 4, "disagree": 0}, "on_each_pair's_order": {"agree": 3, "disagree": 0, "too_close_to_tell": 3}, "mean_difference": -1.04, "mean_absolute_difference_as_percent_of_the_mean_size": 17.3, "mean_absolute_difference_in_changes_between_members_as_percent_of_their_mean_size": 47.2}}}]}